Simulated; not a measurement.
{"material": "amorphous Al₂Zr₂O₇ on monolayer WSe₂", "family": "amorphous insulators on monolayer channels", "design": {"channel": "WSe2", "host": "Al", "guest": "Zr", "share": 0.5, "nitrogen": 0}, "what": "band alignment of amorphous Al₂Zr₂O₇ and monolayer WSe₂, as the mean of 16 stacks", "method": "A stack is periodic, with one perfect trigonal prismatic sheet of 12 formula units between the two faces of a film of the insulator. The film was melted and quenched alone by the learned potential PET-MAD, with every mass set to 25 u, and four hydrogens on each face, which extra anions balance (two H₂O in an oxide). Restraints kept it within 21 Å, the anions apart, and each hydrogen on an anion near its face. That potential, with D3's dispersion, laid the sheet on the film and set the stack's height. Then r²SCAN+rVV10 relaxed its atoms for up to about eight steps at Γ, and r²SCAN at one other k-point lined up the sheet and the film's middle by the potentials at their atoms. The insulator's edges are medians over 6 cells of the glass alone, which PET-MAD quenched and r²SCAN relaxed. They are from PBE0 with 1/ε∞ of exact exchange, in one snapshot of PET-MAD's zero-point and 300 K vibrations. The sheet is cut from the 2H crystal, as r²SCAN+rVV10 relaxes that. Its edges are the free sheet's in HSE06, each moved as spin–orbit coupling moves r²SCAN's. The code is our DFT code, but for the crystal, the spin–orbit shifts and the glass's ε∞, which are VASP's. The optical permittivity is from r²SCAN in VASP.", "check_against_measurements": {"summary": "This method failed its check, against 20 barriers for holes by photoemission on MoS₂ and WS₂ of one or more layers. A change of insulator was 1.31 eV off (root mean square), where 0.5 was allowed and predicting no change gives 1.28. The values were 1.0 eV off, and the worst, one each of TiO₂ and ZnO, 2.5 eV. Three changes of channel on silica were 0.95 eV off, against 0.57. Six conduction edges by internal photoemission were from 0.4 eV too low to 1.4 eV too high. These figures are from before hydrogen was tethered to the anions in the melt. The channel's gap, which the barrier for electrons subtracts, is unchecked, as are the density, the permittivity and the bonds.", "properties": {}}, "caveats": ["The barriers rest on the dipoles of the film's faces, which the potential and the assumed amount of hydrogen set, and the standard errors leave that out. The potential feels no long-range field, and nothing keeps a film unpolarised. So a stack's barriers are for the film's middle, between faces whose own can differ by 2 eV. An insulator that is grown on a sheet may meet it quite differently, and its screening of the sheet's gap isn't included.", "A stack has a gap if r²SCAN gives it over 0.3 eV at its one k-point. The others are averaged in, and the mean is unsound if they are the majority.", "By our own rule, a cell is partly crystallised if its cations' strongest Bragg peak is over half a perfect crystal's. Glassy ones have 0.15 to 0.4 of it, and some lie between.", "The hybrid's gaps of these glasses can miss those of real films by about 2 eV either way. Silica's is 9.9 eV against a measured 8.9 (Afanas'ev and Stesmans, 2000).", "The quick quench leaves defects in some films, such as molecules of water, or silicon with under four anions."], "percent_of_stacks_with_a_gap": 100.0, "channel_gap_ev": 1.763, "values": {"electron_barrier_ev": 1.216, "hole_barrier_ev": 3.355, "insulator_gap_ev": 6.333, "density_g_cm3": 4.207, "optical_permittivity": 3.596}, "standard_errors_of_sampling": {"electron_barrier_ev": 0.099, "hole_barrier_ev": 0.07, "insulator_gap_ev": 0.062, "density_g_cm3": 0.048, "optical_permittivity": 0.042}, "standard_deviation_between_stacks_ev": 0.237, "with_the_glass_edges_from": {"r2scan": {"electron_barrier_ev": 0.485, "hole_barrier_ev": 2.142}, "hse06": {"electron_barrier_ev": 0.825, "hole_barrier_ev": 2.911}, "dielectric_dependent_pbe0_at_rest": {"electron_barrier_ev": 1.308, "hole_barrier_ev": 3.502}}, "partly_crystallised_but_counted_with_the_rest": {"stacks": "0 of 16", "cells_of_the_glass": "0 of 6"}, "estimate_for_four_sheets": {"how": "No such stack was calculated. Four free sheets' edges are placed by the potentials at their outermost sheet's atoms, in the monolayer's line-up. They are from a 6×6 k-mesh, which can widen the gap by about 0.1 eV.", "electron_barrier_ev": 1.332, "hole_barrier_ev": 3.412, "channel_gap_ev": 1.59}, "definitions": "The barrier for holes is the channel's valence edge less the insulator's, and that for electrons is the insulator's conduction edge less the channel's. By our own rule, the glass's valence edge passes over one filled level for every 20 anions, which in oxides usually puts it 0.2 to 0.7 eV under the highest, and with nitrogen can put it further. Its conduction edge passes over up to as many empty levels that are spread over fewer than ten atoms.", "run_times": ["r²SCAN and HSE06 on the channel in our DFT code, 2 runs (3 to 12 atoms): 24 to 45 s each on 16 vCPUs (AMD EPYC, Intel Xeon).", "melt, quench and vibrations of the glass with PET-MAD, 6 runs (110 atoms): 1,083 to 4,447 s each on 4 vCPUs (AMD EPYC, Intel Xeon).", "r²SCAN relaxation of the glass in our DFT code, 6 runs (110 atoms): 102 to 348 s each on 16 vCPUs (AMD EPYC, Intel Xeon).", "levels of the glass in our DFT code, once with HSE06 and twice with dielectric-dependent PBE0, 6 runs (110 atoms): 188 to 1,112 s each on 16 vCPUs (AMD EPYC, Intel Xeon).", "melt and quench of the film with PET-MAD, 16 runs (144 atoms): 2,240 to 4,421 s each on 4 vCPUs (AMD EPYC).", "relaxation of the sheet on the film with PET-MAD and D3, 16 runs (180 atoms): 433 to 781 s each on 4 vCPUs (AMD EPYC).", "r²SCAN+rVV10 relaxation of the stack in our DFT code, 16 runs (180 atoms): 71 to 317 s each on 16 vCPUs (AMD EPYC, Intel Xeon)."]}